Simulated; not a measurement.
{"formula": "Na2CeCrF8", "space_group": "P-1", "property": "magnetic ground state among collinear orders", "method": {"name": "r²SCAN+U (U = 1 eV on Ce and 1 eV on Cr)", "program": "dft", "known_error": "On oxides and halides with a U in our tests, it told rightly whether a magnet has a net moment or is an antiferromagnet in 158 of 184, missed measured ordered moments by 0.3 μB on average, and gave an order to 10 of 11 that really have none."}, "notes": ["The moments are spins alone, and a site's is that within a sphere whose radius is about 0.4 of its atom's shortest bond.", "The electrons with a U may settle in several states, and this is the lowest that a search found in this cell. The moment on Ce is the spin alone, without the orbital moment, which opposes the spin and is usually larger.", "In our tests on five chlorides and bromides, the gap in r²SCAN with a U was up to 1.5 eV too narrow. We have tested no fluoride, whose gap may be several eV too narrow."], "caution": "Some of these results are doubtful; see the notes after them.", "values": {"magnetic_order": "ferromagnetic", "kind_of_order_is_decided_in_this_method": false, "net_moment_μB_per_formula_unit": 4.0, "magnetisation_T": 0.28, "site_moments_μB": {"Ce": 0.93, "Cr": 2.4}, "list_of_orders": [{"order": "spins opposed in all of the Cr–Cr pairs at 4.50 Å, none at 6.14 Å and half of the Ce–Cr pairs at 3.46 Å", "energy_meV_per_magnetic_atom": -2.6}, {"order": "spins opposed in all of the Cr–Cr pairs at 4.50 Å, all at 6.14 Å and none of the Ce–Cr pairs at 3.46 Å", "energy_meV_per_magnetic_atom": -1.7}, {"order": "spins opposed in all of the Cr–Cr pairs at 4.50 Å, none at 6.14 Å and none of the Ce–Cr pairs at 3.46 Å", "energy_meV_per_magnetic_atom": -1.5}, {"order": "Ce opposed to Cr (spins opposed in none of the Cr–Cr pairs at 4.50 Å, none at 6.14 Å and all of the Ce–Cr pairs at 3.46 Å)", "energy_meV_per_magnetic_atom": -0.6}, {"order": "parallel spins", "energy_meV_per_magnetic_atom": 0}]}, "structure": {"cell": {"a": 4.501, "b": 6.142, "c": 6.911, "alpha": 75.64, "beta": 64.14, "gamma": 76.68}, "sites": [["Na", "2i", 0.3793, 0.4476, 0.2995], ["Ce", "1a", 0, 0, 0], ["Cr", "1b", 0, 0, 0.5], ["F", "2i", 0.2267, 0.126, 0.6131], ["F", "2i", 0.3327, 0.0369, 0.2017], ["F", "2i", 0.1855, 0.692, 0.5629], ["F", "2i", 0.2101, 0.6383, 0.0229]], "relaxed_in": "r²SCAN+U (U = 1 eV on Ce and 1 eV on Cr)", "starting_structure": "a calculated one from the Alexandria database"}, "ground_state": {"method": "r²SCAN+U", "program": "dft", "energy_above_hull_meV_per_atom": 110}, "notes_on_the_results": {"notes": ["By their coarse meshes of k-points, the list's energies can be several meV off.", "The crystal's relaxation moved far from the starting structure.", "The magnetic order is undecided, since the lowest states are too close to rank with confidence. One of them has opposed spins and no net moment, and the values are for another.", "This is the lowest state found from 18 collinear starts. The list's distances and energies, per Ce or Cr atom, are from rougher runs with fewer k-points, on the structure relaxed from parallel spins. With the full k-points, and relaxed only where that promised a gain, the best other state lies 0.1 meV per Ce or Cr atom higher. The gap depends on the order: in r²SCAN+U and on the same k-points, another state, with opposed spins and no net moment, has a gap that is 0.06 eV wider. The list leaves out further states, from −1.1 up."]}}